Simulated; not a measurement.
{"formula": "PtGaSi", "space_group": "F-43m", "property": "optical response and colour of a metal", "method": {"name": "r²SCAN", "program": "dft", "known_error": "In our tests on 21 metals, its reflectance near 633 nm missed the measured one by 4 percentage points in the median, but by 19 to 28 in copper, TiN and AuAl₂, and in an earlier test by 38 in VN."}, "notes": ["The spectrum is that of independent particles, without local fields or spin–orbit coupling. The free electrons' damping isn't calculated, but taken as 0.1 eV. The transitions between bands are smeared by 0.1 eV, and their lifetimes, which would smooth peaks and dips, are left out.", "A reflectance is a flat surface's at normal incidence, and the colour is that of its mirror reflection in daylight. They and ε are means over polarisations. The film is free-standing and has that mean ε, and the sunlight is AM1.5G. The sphere is far smaller than the wavelength, and a value for a range is a mean over photon energy. The dip is the lowest clear local minimum from 390 to 750 nm, and its place is only rough.", "The lowest plasmon is taken as the first energy at which ε₁ rises through zero with an ε₂ under 2, or under 5 if that zero is sharp. The strongest peak of energy loss can lie far higher. Over 8 eV ε₁ often grazes zero, so the plasmon can be many eV wide, and another zero could have counted. Its energy hasn't been tested against measurement."], "structure": {"cell": {"a": 5.845}, "sites": [["Pt", "4a", 0, 0, 0], ["Ga", "4c", 0.25, 0.25, 0.25], ["Si", "4d", 0.75, 0.75, 0.75]], "relaxed_in": "r²SCAN", "starting_structure": "a calculated one from the Alexandria database"}, "values": {"unscreened_plasma_energy_of_free_electrons_eV": 7.27, "lowest_plasmon_eV": 17.01, "interband_onset_eV": null, "reflectance_percent": {"450 nm": 38, "550 nm": 47, "633 nm": 57, "650 nm": 60}, "permittivity_at_633_nm": {"ε1": -5.4, "ε2": 8.6}, "dip_in_reflectance": {"wavelength_nm": 440, "reflectance_percent": 38}, "interband_ε2": {"0.5 eV": 27, "0.75 eV": 16, "1 eV": 13, "1.25 eV": 12, "1.5 eV": 11, "2 eV": 8.0, "3 eV": 9.7, "5 eV": 7.3}, "plasmonic_quality_−ε1/ε2_at_633_nm": 0.63, "colour_CIELAB": {"L*": 75, "a*": 4, "b*": 11, "C*": 11}, "sunlight_absorbed_by_an_opaque_piece_percent": 34, "daylight_through_a_10_nm_film_percent": 43, "absorption_of_a_small_sphere_in_water_um2_per_um3": {"400 to 700 nm": 25, "700 to 1350 nm": 4.8}, "mean_interband_ε2_from_800_to_2500_nm": 15}, "ground_state": {"method": "r²SCAN", "program": "dft", "energy_above_hull_meV_per_atom": 26, "magnetic_order": "none"}, "notes_on_the_results": {"notes": ["The mean ε₁ first rises through zero at 2.57 eV, but with an ε₂ of 8.7 that is too damped to count as a plasmon. The lowest zero that is sharp, or has little loss, is the plasmon at 17.01 eV.", "Up to 8 eV, the mean ε₂ of the transitions between bands has local peaks of 11 at 4.2 eV and 10 at 7.8 eV. It is already over 1 at 0.3 eV, the lowest energy that is looked at, so no onset is given. A clear window, in which it stays under 1 just above the plasmon, is looked for only where the plasmon lies under 5 eV.", "The absorption of a small sphere of it in water has no strong, clear peak between 0.5 and 5 eV, but rises to 62 μm² per μm³ by 5 eV. The sphere's plasmon needs ε₁ near −3.5 and a small ε₂.", "The remaining notes are on the crystal's structure and ground state.", "The crystal lies 26 meV per atom above another structure of this formula, one from OQMD in space group P4/nmm."]}, "run_times": {"this_property": ["r²SCAN single point with independent-particle optics (3 atoms, 11×11×11 k-mesh, 39 bands, k·p interpolation between the k-points): 28 s on 4 vCPUs (Intel Xeon)."]}}